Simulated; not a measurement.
{"formula": "InSiO3", "space_group": "P-31m", "property": "point defect", "of": {"defect": "O vacancy"}, "method": {"name": "HSE06 supercell at one k-point, with the atoms held where r²SCAN left them after a search in PBEsol, and corrected for its size", "program": "VASP 6.6.1, with our DFT code for the band gap and the permittivities, and pydefect 0.10.1 for the correction", "known_error": "Seven anion vacancies' levels were 0.5 eV from measured ones on average."}, "notes": ["The remaining notes are on the crystal's structure and ground state.", "The gap in r²SCAN is typically 20 to 30% too narrow, by our tests."], "caution": "Some of these results are doubtful; see the notes after them.", "structure": {"cell": {"a": 4.75, "c": 6.827}, "sites": [["In", "2e", 0, 0, 0.3007], ["Si", "2c", "1/3", "2/3", 0], ["O", "6k", 0.379, 0, 0.1437]], "relaxed_in": "r²SCAN", "starting_structure": "a calculated one from the Alexandria database"}, "values": {"host_band_gap_eV": 4.35, "stable_charges": [2, 0], "further_charges_may_be_stable": true, "transition_levels": [{"charges": "+2/0", "above_valence_band_eV": 2.46, "below_conduction_band_eV": 1.89}]}, "ground_state": {"method": "r²SCAN", "program": "our DFT code", "energy_above_hull_meV_per_atom": 74, "magnetic_order": "none"}, "notes_on_the_results": {"notes": ["Charges from +2 to −2 were calculated, in a supercell of 80 atoms whose images lie 10.7 Å apart. There, at one mean-value k-point, away from Γ, VASP relaxed 16 defect structures with PBEsol, and then, with r²SCAN, the best at each charge that the defect held. A relaxation stops, often at its first step in the second functional, once it is predicted to gain under 4 meV more in the first or 8 meV in the second, and that gain is counted. One that runs out of steps may have up to 50 meV left. The size correction (after Kumagai and Oba) uses a static permittivity of 7.6 to 9.2 by axis. Of two sites it is on the one that is lowest at a charge of 0, by 0.02 eV in PBEsol. Its other charges were started only there, and on another site its levels may differ.", "VASP then ran HSE06 on four of the defect's structures and on the perfect cell, with the atoms held. Those are the states that were stable in r²SCAN or might become so, and the hybrid hasn't tested any other charge. The valence-band top is the perfect cell's highest level, moved by r²SCAN's step from its k-point to the true top, and the gap of 4.4 eV is HSE06's by our DFT code.", "As the Fermi level rises through the gap, the defect's charge goes from +2 to 0. (+2/0) lies 2.46 eV above the valence-band top and 1.89 eV below the conduction-band bottom. It takes more than one electron at once, but there the charge +1 lies 0.00 eV higher, so near that a negative U isn't shown. No negative state was found to be stable in the gap (though the crossing (0/−2) lies only 0.32 eV inside the conduction band).", "Counting from the valence-band top, the study from r²SCAN's energies, in the same gap, has (+2/+1) at 2.32 eV; (+1/0) at 2.40 eV.", "At a charge of 0, its 2 nearest Si (at first 1.78 Å away) move about 0.1 Å outwards, and its nearest In (at first 2.10 Å away) moves about 0.55 Å inwards. At a charge of +2, its 2 nearest Si (at first 1.78 Å away) move about 0.25 Å outwards, and its nearest In (at first 2.10 Å away) moves about 0.8 Å outwards.", "HSE06 often makes so wide a gap too narrow, by a few tenths of an eV or, in the widest, by over 2 eV, so levels may lie further from one edge or both than is given, and one just inside the true gap may be missed.", "The remaining notes are on the crystal's structure and ground state.", "The crystal's relaxation began in space group P-1 with 10 atoms in the primitive cell, and ended within 0.03 Å of the higher symmetry of space group P-31m."]}, "run_times": {"this_property": ["Our DFT code, r²SCAN single point, 2 runs (10 atoms): 4 s (75 k-points) and 8 s (288 k-points) on 4 vCPUs.", "Our DFT code, HSE06 single point with band energies (10 atoms, 45 k-points, bands at 5 k-points): 41 s on 16 vCPUs (AMD EPYC).", "Our DFT code, r²SCAN single point with band energies (10 atoms, 144 k-points, bands at 4 k-points): 11 s on 4 vCPUs (Intel Xeon 6975P-C).", "Our DFT code, r²SCAN DFPT Γ-point phonons, permittivity and Born charges with their ground state (10 atoms, 75 k-points, further k-points of its own for the field's response): 18 s on 16 vCPUs (AMD EPYC).", "pydefect, finite-size charge corrections, 18 runs: 2 to 3 s each on 4 vCPUs, summing to 42 s.", "Its runs, timed or not, include those on the perfect crystal, and the semilocal search for the defect's structures."]}}